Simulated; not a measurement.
{"formula": "Li3HoSb2", "space_group": "P-3m1", "property": "surface energy and work function", "of": {"face": "(0 1 -1 1)", "termination": "half a plane of Li, with Li at 0.64 Å and Sb at 1.42 Å beneath it as cut"}, "method": {"name": "r²SCAN on a slab", "program": "our DFT code", "known_error": "In our r²SCAN tests, work functions were 0.2 eV too low on average and up to 0.7 (37 faces of 16 crystals), and five elements' mean surface energies within 21% of measurement; compounds' are untested."}, "notes": ["The surface stress is rough: in our test on one face of a metal, it went from 0.8 to 1.9 N/m with the mesh and the thickness.", "The cut leaves half of one plane on each side, and a face that ends in a whole plane can have very different values.", "The cut breaks 13.6 Li–Ho (3.57 to 3.63 Å), 13.6 Li–Sb (2.72 to 3.18 Å), 8.1 Li–Li (2.81 Å) and 5.4 Ho–Sb (3.15 Å) bonds per nm², for the two new faces together.", "The slab is bare and stoichiometric. A learned potential (PET-OMat) chose its cut and starting positions, from which r²SCAN relaxed it. A reconstruction may have been missed, and no other thickness was tried.", "The values leave out spin–orbit coupling.", "The remaining notes are on the crystal's structure and ground state.", "Ho is calculated as trivalent, with its 4f electrons held in the core, so their moment and levels are left out. Its PAW file is pslibrary's, regenerated with an added f projector that was set by agreement with VASP.", "The ground state's values with spin–orbit coupling are our DFT code's without it, plus the changes that VASP finds in r²SCAN, since our DFT code can't add it with our PAW files that hold 4f electrons in the core."], "caution": "Some of these results are doubtful; see the notes after them.", "values": {"surface_energy_J_per_m2": 0.55, "work_function_eV": null, "tensile_surface_stress_averaged_over_directions_N_per_m": 0.5, "outer_atoms_move_out_from_slab_middle_A": {"Li": -0.46}}, "structure": {"cell": {"a": 4.519, "c": 7.15}, "sites": [["Li", "1a", 0, 0, 0], ["Li", "2d", "1/3", "2/3", 0.1478], ["Ho", "1b", 0, 0, 0.5], ["Sb", "2d", "1/3", "2/3", 0.7469]], "relaxed_in": "r²SCAN", "starting_structure": "a calculated one from the Materials Project", "slab": {"atoms": 60, "thickness_A": 17.2, "surface_cell": {"a": 8.46, "b": 9.04, "gamma": 74.5}}}, "ground_state": {"method": "r²SCAN", "program": "our DFT code", "energy_above_hull_meV_per_atom": 0, "magnetic_order_without_4f_moments": "none"}, "notes_on_the_results": {"notes": ["The crystal has next to no gap, but the slab has one of 0.28 eV, and its Fermi level is taken at the middle of that. So its levels are unreliable, and aren't given as values.", "Another cut of this face gives 0.64 J/m², as the mean of its two sides.", "The remaining notes are on the crystal's structure and ground state.", "The ground state's bands, in r²SCAN, touch or overlap only slightly, and that functional can close a real gap."]}, "run_times": {"this_property": ["The learned potential PET-OMat, first guess at the structure, which DFT may not use (6 atoms): 6 s on 4 vCPUs (AMD EPYC).", "The learned potential PET-OMat, screening and relaxations of candidate slabs, 3 runs (at most 112 atoms): from 36 s (1 face) to 3.9 min (13 faces) on 16 vCPUs (AMD EPYC), summing to 6.0 min.", "Our DFT code, r²SCAN relaxation in a fixed cell, 4 runs (cell with vacuum): from 23 s (24 atoms, 40 k-points, 4 steps) to 79 s (60 atoms, 20 k-points, 4 steps) on 16 vCPUs (AMD EPYC), summing to 3.3 min.", "Our DFT code, r²SCAN single point, 6 runs: from 18 s (12 atoms, 840 k-points) to 2.0 min (60 atoms, 42 k-points, cell with vacuum) on 16 vCPUs (AMD EPYC), summing to 5.2 min.", "Our DFT code, r²SCAN single point, 2 runs (6 atoms): 61 s (1,596 k-points) and 63 s (1,632 k-points) on 4 vCPUs (AMD EPYC).", "Our DFT code, r²SCAN single point with band energies, 3 runs (cell with vacuum): from 41 s (24 atoms, 84 k-points, bands at 22 k-points) to 2.6 min (60 atoms, 42 k-points, bands at 17 k-points) on 16 vCPUs (AMD EPYC), summing to 4.0 min.", "Together these used 5.1 vCPU-hours.", "These runs were for 4 cuts of its faces together."]}}